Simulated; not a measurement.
{"material": "amorphous Ti₀.₈Y₀.₂O₁.₉ on monolayer MoS₂", "family": "amorphous insulators on monolayer channels", "design": {"channel": "MoS2", "host": "Ti", "guest": "Y", "share": 0.2, "nitrogen": 0}, "what": "one cell of amorphous Ti₀.₈Y₀.₂O₁.₉", "formula": "Ti32Y8O76", "method": "Quenched from the melt with the learned potential PET-MAD, which also gave the vibrations, and relaxed with its cell in r²SCAN (our DFT code). The gap with vibrations is from one snapshot, so its difference from the gap at rest is noisy. A gap is at Γ. It passes over one filled level for every 20 anions, and up to as many empty ones that are spread over fewer than ten atoms. The number of empty levels that are passed over is 2 in r²SCAN, 2 in HSE06, and in dielectric-dependent PBE0 2 at rest and 1 in the snapshot. So those four gaps may not all end on the same level. With 1 empty level passed over in each, and the same filled ones, the gaps would be 3.33, 4.56, 5.10 and 4.77 eV. Our DFT code is version 0.2.0, and VASP is version 6.6.1, in our patched build r10. PET-MAD gives forces in two ways, as the gradient of its energy and by a quicker direct prediction, which needn't agree with it. This cell was quenched with the gradient, and the glasses in the method's own check against measurements with the direct forces. The optical permittivity is from r²SCAN in VASP.", "check_against_measurements": {"summary": "This method failed its check, against 20 barriers for holes by photoemission on MoS₂ and WS₂ of one or more layers. A change of insulator was 1.31 eV off (root mean square), where 0.5 was allowed and predicting no change gives 1.28. The values were 1.0 eV off, and the worst, one each of TiO₂ and ZnO, 2.5 eV. Three changes of channel on silica were 0.95 eV off, against 0.57. Six conduction edges by internal photoemission were from 0.4 eV too low to 1.4 eV too high. These figures are from before hydrogen was tethered to the anions in the melt. The channel's gap, which the barrier for electrons subtracts, is unchecked, as are the density, the permittivity and the bonds.", "properties": {}}, "caveats": ["By our own rule, a cell is partly crystallised if its cations' strongest Bragg peak is over half a perfect crystal's. Glassy ones have 0.15 to 0.4 of it, and some lie between.", "The hybrid's gaps of these glasses can miss those of real films by about 2 eV either way. Silica's is 9.9 eV against a measured 8.9 (Afanas'ev and Stesmans, 2000)."], "quench_ps": 13.8, "partly_crystallised": false, "density_g_cm3": 3.588, "optical_permittivity_zz": 4.413, "gap_ev": {"r2scan": 3.48, "hse06": 4.689, "dielectric_dependent_pbe0": 5.231, "dielectric_dependent_pbe0_with_vibrations": 4.77}, "cations": {"Ti": {"anions_around": 5.0, "median_bond_angstrom": 1.901}, "Y": {"anions_around": 6.625, "median_bond_angstrom": 2.301}}, "largest_force_left_ev_angstrom": 0.051, "structure_from_learned_potential": {"lattice_angstrom": [[11.698, 0.0, 0.0], [0.0, 11.698, 0.0], [0.0, 0.0, 11.698]], "sites_fractional": [["O", 0.9637, 0.0977, 0.3341], ["Y", 0.2509, 0.8966, 0.0744], ["O", 0.7232, 0.1114, 0.3316], ["Ti", 0.0468, 0.6993, 0.7213], ["Ti", 0.2639, 0.6385, 0.2491], ["O", 0.2444, 0.1076, 0.4091], ["O", 0.0382, 0.7421, 0.8729], ["Ti", 0.4164, 0.3759, 0.9595], ["Ti", 0.4064, 0.1878, 0.4065], ["O", 0.3052, 0.2869, 0.5049], ["O", 0.7565, 0.21, 0.8868], ["O", 0.0902, 0.9891, 0.1651], ["O", 0.4405, 0.4342, 0.63], ["O", 0.4956, 0.407, 0.0981], ["Ti", 0.5378, 0.0183, 0.0215], ["O", 0.0506, 0.5322, 0.7705], ["O", 0.4861, 0.8821, 0.7592], ["Ti", 0.7606, 0.8161, 0.0062], ["O", 0.0976, 0.2886, 0.2121], ["O", 0.6176, 0.3146, 0.2507], ["O", 0.595, 0.1549, 0.0985], ["Y", 0.208, 0.3853, 0.3557], ["O", 0.749, 0.716, 0.8947], ["Ti", 0.5985, 0.7971, 0.8024], ["O", 0.6046, 0.6874, 0.3176], ["O", 0.8495, 0.2781, 0.1866], ["Ti", 0.3435, 0.2913, 0.6713], ["Ti", 0.5414, 0.4361, 0.4989], ["O", 0.3031, 0.5632, 0.7622], ["Ti", 0.7442, 0.7441, 0.3037], ["O", 0.0781, 0.0433, 0.5393], ["Ti", 0.9806, 0.0179, 0.0643], ["Ti", 0.945, 0.789, 0.4799], ["O", 0.8683, 0.1347, 0.5952], ["O", 0.5598, 0.3751, 0.8781], ["Ti", 0.9481, 0.0173, 0.6274], ["O", 0.3572, 0.7728, 0.9847], ["O", 0.349, 0.5151, 0.9659], ["O", 0.6881, 0.7942, 0.6692], ["O", 0.9354, 0.0398, 0.7903], ["Y", 0.6766, 0.5315, 0.9116], ["O", 0.928, 0.6958, 0.6198], ["Y", 0.1259, 0.9659, 0.3476], ["O", 0.0805, 0.2724, 0.4462], ["Ti", 0.8408, 0.9988, 0.3039], ["O", 0.3431, 0.7307, 0.3733], ["Ti", 0.9793, 0.2578, 0.3234], ["Ti", 0.4467, 0.9739, 0.2935], ["O", 0.332, 0.3387, 0.8245], ["O", 0.1679, 0.6769, 0.6341], ["O", 0.0384, 0.8695, 0.701], ["O", 0.5408, 0.645, 0.7965], ["Ti", 0.4195, 0.6437, 0.0247], ["Ti", 0.7059, 0.2031, 0.2039], ["O", 0.4034, 0.6219, 0.1802], ["O", 0.9715, 0.1558, 0.9974], ["O", 0.6302, 0.8912, 0.9529], ["O", 0.8383, 0.018, 0.1534], ["O", 0.6818, 0.2821, 0.6822], ["Ti", 0.9003, 0.1823, 0.8582], ["O", 0.53, 0.2763, 0.4682], ["O", 0.5408, 0.826, 0.4816], ["O", 0.566, 0.6024, 0.5655], ["O", 0.9777, 0.4789, 0.0838], ["O", 0.7748, 0.7556, 0.1512], ["O", 0.2057, 0.4929, 0.1898], ["O", 0.1853, 0.3657, 0.6797], ["O", 0.5314, 0.9393, 0.1669], ["O", 0.7729, 0.519, 0.2847], ["Ti", 0.8477, 0.4449, 0.4186], ["Ti", 0.1127, 0.406, 0.098], ["Ti", 0.431, 0.5865, 0.6861], ["O", 0.1904, 0.7432, 0.1787], ["O", 0.4371, 0.1255, 0.2533], ["O", 0.7207, 0.8883, 0.3647], ["O", 0.4707, 0.207, 0.7132], ["O", 0.7379, 0.4643, 0.0716], ["O", 0.1109, 0.9616, 0.9506], ["Ti", 0.012, 0.893, 0.8561], ["Ti", 0.9347, 0.4432, 0.7157], ["Ti", 0.6142, 0.2399, 0.8071], ["Y", 0.5891, 0.5226, 0.208], ["O", 0.3717, 0.6796, 0.5728], ["O", 0.6989, 0.4481, 0.4968], ["O", 0.1984, 0.5709, 0.4021], ["O", 0.5744, 0.6285, 0.0356], ["O", 0.8284, 0.686, 0.4323], ["O", 0.9383, 0.8701, 0.3371], ["O", 0.5605, 0.0966, 0.8766], ["O", 0.3894, 0.0073, 0.9818], ["O", 0.264, 0.1433, 0.6694], ["O", 0.4578, 0.0456, 0.4402], ["O", 0.1086, 0.7997, 0.455], ["Ti", 0.4602, 0.2665, 0.1682], ["Ti", 0.6776, 0.8933, 0.5357], ["Ti", 0.4859, 0.6887, 0.445], ["Y", 0.7531, 0.6108, 0.6089], ["O", 0.8589, 0.9057, 0.5456], ["O", 0.9681, 0.4314, 0.3162], ["O", 0.8018, 0.5103, 0.7636], ["O", 0.4814, 0.5134, 0.3827], ["O", 0.151, 0.3901, 0.9512], ["O", 0.3673, 0.3135, 0.2881], ["O", 0.9537, 0.303, 0.776], ["Ti", 0.2264, 0.6926, 0.4927], ["Ti", 0.2015, 0.4462, 0.8069], ["O", 0.3709, 0.2485, 0.0418], ["O", 0.911, 0.4756, 0.5624], ["Ti", 0.1774, 0.1679, 0.5327], ["Y", 0.7067, 0.1997, 0.5188], ["Ti", 0.8539, 0.4387, 0.1671], ["Y", 0.4047, 0.0481, 0.7899], ["O", 0.8425, 0.2912, 0.4156], ["O", 0.3032, 0.9366, 0.2572], ["O", 0.8937, 0.9017, 0.974], ["O", 0.6506, 0.0271, 0.5801]]}, "structure_after_r2scan": {"lattice_angstrom": [[11.515, 0.039, -0.044], [0.039, 11.827, 0.149], [-0.044, 0.149, 11.755]], "sites_fractional": [["O", 0.9676, 0.0953, 0.3333], ["Y", 0.2569, 0.8967, 0.0793], ["O", 0.723, 0.1124, 0.3293], ["Ti", 0.0436, 0.6992, 0.723], ["Ti", 0.2604, 0.6377, 0.2502], ["O", 0.2525, 0.1017, 0.4141], ["O", 0.0302, 0.7372, 0.8757], ["Ti", 0.4194, 0.3788, 0.9585], ["Ti", 0.4066, 0.1915, 0.4044], ["O", 0.3025, 0.2844, 0.5059], ["O", 0.7607, 0.2091, 0.891], ["O", 0.0952, 0.9885, 0.1658], ["O", 0.4391, 0.4358, 0.6285], ["O", 0.4952, 0.4098, 0.0975], ["Ti", 0.5421, 0.0215, 0.0218], ["O", 0.0497, 0.5329, 0.7722], ["O", 0.4872, 0.8845, 0.7596], ["Ti", 0.7589, 0.814, 0.0048], ["O", 0.0982, 0.2888, 0.2134], ["O", 0.6133, 0.3132, 0.2518], ["O", 0.5942, 0.1596, 0.0972], ["Y", 0.2007, 0.3883, 0.3599], ["O", 0.7469, 0.7175, 0.8926], ["Ti", 0.6001, 0.7944, 0.7993], ["O", 0.6032, 0.6903, 0.3155], ["O", 0.8508, 0.2803, 0.1875], ["Ti", 0.3383, 0.2941, 0.6721], ["Ti", 0.5401, 0.4377, 0.4982], ["O", 0.3038, 0.5645, 0.7604], ["Ti", 0.7421, 0.7539, 0.3032], ["O", 0.0821, 0.0364, 0.5411], ["Ti", 0.9839, 0.014, 0.063], ["Ti", 0.9435, 0.789, 0.478], ["O", 0.8695, 0.1308, 0.5893], ["O", 0.5647, 0.3768, 0.877], ["Ti", 0.9484, 0.0137, 0.6275], ["O", 0.3517, 0.7726, 0.9827], ["O", 0.3451, 0.5155, 0.9627], ["O", 0.6865, 0.7902, 0.6644], ["O", 0.9369, 0.0382, 0.7888], ["Y", 0.6775, 0.5333, 0.911], ["O", 0.925, 0.697, 0.6191], ["Y", 0.1309, 0.9653, 0.3483], ["O", 0.0805, 0.2634, 0.4463], ["Ti", 0.8408, 0.0013, 0.302], ["O", 0.3382, 0.7262, 0.371], ["Ti", 0.9787, 0.2536, 0.3221], ["Ti", 0.4546, 0.9803, 0.2952], ["O", 0.3329, 0.3405, 0.8256], ["O", 0.1657, 0.6797, 0.6353], ["O", 0.0362, 0.8664, 0.7047], ["O", 0.5429, 0.6445, 0.7913], ["Ti", 0.4133, 0.6426, 0.0234], ["Ti", 0.7043, 0.2065, 0.2024], ["O", 0.401, 0.6217, 0.1788], ["O", 0.9791, 0.1508, 0.9946], ["O", 0.6295, 0.8914, 0.9537], ["O", 0.8408, 0.0198, 0.1522], ["O", 0.6873, 0.2729, 0.6815], ["Ti", 0.9043, 0.1786, 0.8567], ["O", 0.5284, 0.2814, 0.4687], ["O", 0.5355, 0.8284, 0.4754], ["O", 0.5656, 0.6032, 0.5612], ["O", 0.9793, 0.4821, 0.0883], ["O", 0.773, 0.7561, 0.1511], ["O", 0.204, 0.4938, 0.193], ["O", 0.1868, 0.3726, 0.6806], ["O", 0.538, 0.946, 0.1686], ["O", 0.7719, 0.5104, 0.2884], ["Ti", 0.8496, 0.4387, 0.4219], ["Ti", 0.1147, 0.4068, 0.0997], ["Ti", 0.4321, 0.5864, 0.683], ["O", 0.1867, 0.7444, 0.18], ["O", 0.4316, 0.1286, 0.2508], ["O", 0.715, 0.8936, 0.3627], ["O", 0.4705, 0.2107, 0.7172], ["O", 0.7363, 0.4681, 0.0746], ["O", 0.1128, 0.9517, 0.9531], ["Ti", 0.0105, 0.8873, 0.8594], ["Ti", 0.9362, 0.4416, 0.718], ["Ti", 0.6165, 0.2407, 0.8074], ["Y", 0.5876, 0.5268, 0.2072], ["O", 0.3707, 0.6809, 0.5704], ["O", 0.6995, 0.4481, 0.4996], ["O", 0.1923, 0.5701, 0.4045], ["O", 0.5708, 0.6293, 0.0317], ["O", 0.8256, 0.6888, 0.43], ["O", 0.9344, 0.8695, 0.3347], ["O", 0.5656, 0.0972, 0.877], ["O", 0.3918, 0.0084, 0.9815], ["O", 0.2622, 0.1456, 0.6738], ["O", 0.4765, 0.0559, 0.436], ["O", 0.1077, 0.7997, 0.4519], ["Ti", 0.4571, 0.2703, 0.1692], ["Ti", 0.6749, 0.8921, 0.5342], ["Ti", 0.4849, 0.6901, 0.4414], ["Y", 0.7535, 0.608, 0.6056], ["O", 0.8586, 0.9054, 0.5423], ["O", 0.9734, 0.4273, 0.3217], ["O", 0.8002, 0.5081, 0.7624], ["O", 0.4789, 0.5162, 0.381], ["O", 0.1492, 0.3914, 0.9527], ["O", 0.363, 0.3148, 0.2892], ["O", 0.9583, 0.301, 0.777], ["Ti", 0.2232, 0.6895, 0.4926], ["Ti", 0.204, 0.4486, 0.8104], ["O", 0.3695, 0.2538, 0.0411], ["O", 0.9141, 0.4743, 0.5643], ["Ti", 0.1797, 0.1615, 0.5327], ["Y", 0.7013, 0.1937, 0.5172], ["Ti", 0.854, 0.4395, 0.1707], ["Y", 0.4057, 0.0495, 0.7906], ["O", 0.8403, 0.2877, 0.4152], ["O", 0.3101, 0.9346, 0.2635], ["O", 0.8911, 0.9024, 0.9749], ["O", 0.6516, 0.0221, 0.5844]]}, "run_times": ["r²SCAN and HSE06 on the channel in our DFT code, 2 runs (3 to 12 atoms): 8 to 30 s each on 16 vCPUs (AMD EPYC, Intel Xeon).", "melt and quench of the film with PET-MAD, 16 runs (128 atoms): 1,854 to 2,181 s each on 4 vCPUs (AMD EPYC).", "relaxation of the sheet on the film with PET-MAD and D3, 16 runs (164 atoms): 467 to 1,077 s each on 4 vCPUs (AMD EPYC).", "r²SCAN+rVV10 relaxation of the stack in our DFT code, 16 runs (164 atoms): 61 to 167 s each on 16 vCPUs (AMD EPYC, Intel Xeon).", "melt, quench and vibrations of the glass with PET-MAD, on its energy's gradient, 6 runs (116 atoms): 3,520 to 4,761 s each on 4 vCPUs (AMD EPYC).", "r²SCAN relaxation of the glass in our DFT code, 6 runs (116 atoms): 169 to 1,050 s each on 16 vCPUs (AMD EPYC, Intel Xeon).", "levels of the glass in our DFT code, once with HSE06 and twice with dielectric-dependent PBE0, 6 runs (116 atoms): 367 to 795 s each on 16 vCPUs (AMD EPYC, Intel Xeon)."]}